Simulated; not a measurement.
{"formula": "Ta3N5", "space_group": "Cmcm", "property": "point defect", "of": {"defect": "S on N's site", "site": ["N", "8f", 0, 0.047, 0.1188]}, "method": {"name": "HSE06 supercell at one k-point, with the atoms relaxed from where r²SCAN left them after a search in PBEsol, and corrected for its size, with r²SCAN's changes of energy in a larger supercell of 160 atoms", "program": "VASP 6.6.1, with our DFT code for the band gap and the permittivities, and pydefect 0.10.1 for the correction", "known_error": "Twenty donors' levels were 0.13 eV from measured ones on average, but the eight deeper than 0.1 eV were 0.3 off and the worst 1.2; those tests had no larger supercell and no relaxation in the hybrid."}, "notes": ["A DX centre isn't ruled out, since the search has missed that deep state of charge −1 in other such donors. Only the nearest neighbours are listed, so longer bonds may be left out. An element's sites are numbered in the order in which the structure lists them.", "A shallow level's depth isn't the hybrid's own, since the model takes its mass and permittivity from the study in r²SCAN.", "The remaining notes are on the crystal's structure and ground state.", "The gap in r²SCAN is typically 20 to 30% too narrow, by our tests."], "caution": "Some of these results are doubtful; see the notes after them.", "values": {"host_band_gap_eV": 2.24, "stable_charges": [1, 0], "transition_levels": [{"charges": "+1/0", "above_valence_band_eV": 2.24, "below_conduction_band_eV": 0.0, "kind": "shallow donor"}]}, "structure": {"cell": {"a": 3.873, "b": 10.26, "c": 10.296}, "sites": [["Ta", "4c", 0, 0.1968, 0.25], ["Ta", "8f", 0, 0.1334, 0.56], ["N", "4c", 0, 0.7631, 0.25], ["N", "8f", 0, 0.047, 0.1188], ["N", "8f", 0, 0.3079, 0.0741]], "relaxed_in": "r²SCAN", "starting_structure": "a measured one from the Crystallography Open Database"}, "ground_state": {"method": "r²SCAN", "program": "our DFT code", "energy_above_hull_meV_per_atom": 0, "magnetic_order": "none"}, "notes_on_the_results": {"notes": ["Charges from +1 to −1 were calculated, in a supercell of 80 atoms whose images lie 10.3 Å apart. There, at one mean-value k-point, away from Γ, VASP relaxed 28 defect structures with PBEsol, and then, with r²SCAN, the best at each charge that the defect held. A relaxation stops, often at its first step in the second functional, once it is predicted to gain under 4 meV more in the first or 8 meV in the second, and that gain is counted. One that runs out of steps may have up to 50 meV left. The size correction (after Kumagai and Oba) uses a static permittivity of 33 to 56 by axis. Each of three sites of N had its own search through the charges. The numbers here are for the site N2, on which the defect costs least in r²SCAN, to within 0.05 eV, at a charge of +1.", "VASP then relaxed the perfect cell and two of the defect's structures in HSE06, on the same lattice. The perfect cell's atoms moved by up to 0.01 Å, which gained 0.02 eV, and the defect's structures were given the same moves beforehand. The valence-band top is the perfect cell's highest level, moved by r²SCAN's step from its k-point to the true top, and the gap of 2.2 eV is HSE06's by our DFT code. These values leave out spin–orbit coupling, which hardly changes the ground state's gap.", "With r²SCAN, VASP also relaxed the states that are stable or nearly so in a larger supercell, of 160 atoms whose images lie 12.9 Å apart, and corrected them likewise. That changed their energies by −0.05 eV at +1. HSE06 wasn't run in that cell, and its energies at those charges are given the same changes.", "As the Fermi level rises through the gap, the defect's charge goes from +1 to 0. (+1/0) is shallow: no deeper state of its electron was found, and a hydrogen-like model with a calculated band mass of 0.46 free-electron masses binds it by under 0.01 eV. No negative state was found to be stable in the gap.", "Counting from the valence-band top, the study from r²SCAN's energies, in the same gap, has (+1/0) shallow, under 0.01 eV from the conduction-band bottom by a hydrogen-like model.", "At a charge of +1, it has 3 Ta at 2.36 to 2.45 Å and 4 N at 2.74 to 2.85 Å, where N had 3 Ta at 1.95 to 2.05 Å and 3 N at 2.62 to 2.71 Å, and lies 0.8 Å off the site.", "In HSE06 some of the charge is in a band at a charge of 0, so that state is left out.", "The defect's own relaxation in HSE06 gained 0.01 eV at +1.", "The levels on the other sites are only for information, and are from r²SCAN's energies in the first supercell, counted from HSE06's valence-band top. On N1 it costs 0.69 eV more in mid-gap, and has (+1/0) shallow, under 0.01 eV from the conduction-band bottom by a hydrogen-like model. On N3 it costs 0.83 eV more in mid-gap, and has (+1/0) shallow, under 0.01 eV from the conduction-band bottom by a hydrogen-like model.", "These further numbers aren't settled. A state at a charge of 0 isn't counted, since some of the charge is in a band. If it is counted, then by HSE06's own states, at +1 and 0, (+1/0) lies 0.30 eV inside the conduction band. The energy of so spread an electron depends on the cell. At its one k-point, the perfect crystal's lowest empty level lies 0.55 eV above the conduction-band bottom, and the electron gains up to 0.13 eV by exchange with itself."]}, "run_times": {"this_property": ["Our DFT code, r²SCAN single point (16 atoms, 48 k-points): 7 s on 4 vCPUs (AMD EPYC).", "Our DFT code, HSE06 single point with band energies (16 atoms, 81 k-points, bands at 10 k-points): 2.4 min on 16 vCPUs (AMD EPYC).", "Our DFT code, r²SCAN single point with band energies (16 atoms, 96 k-points, bands at 4 k-points): 10 s on 4 vCPUs (AMD EPYC).", "Our DFT code, r²SCAN DFPT Γ-point phonons, permittivity and Born charges with their ground state (16 atoms, 80 k-points, further k-points of its own for the field's response): 58 s on 16 vCPUs (Intel Xeon).", "pydefect, finite-size charge corrections, 30 runs: 2 to 4 s each on 4 vCPUs (AMD EPYC), summing to 79 s.", "Its runs, timed or not, include those on the perfect crystal, and the semilocal search for the defect's structures."]}}